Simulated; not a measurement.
{"formula": "MgSn3", "space_group": "I4/mmm", "property": "Bader charges", "method": {"name": "r²SCAN, with Bader's analysis of the density", "program": "our DFT code", "known_error": "In our tests on over 100 crystals, our DFT code's and VASP's mean charges of an element differed by 0.01 e in the median, and by about 0.3 e at most, in perchlorates, where our DFT code's match a calculation with all the electrons."}, "notes": ["Sites are numbered by element in the order of the structure's list, and are given only where an element's atoms differ by 0.05 e or more.", "A Bader charge is not an oxidation state: in a salt it's usually smaller, and in an alloy it also counts how the atoms share the space.", "Our own script averages the atoms' charges, and gives any maximum of the density on a bond between two like atoms of a non-metal or metalloid to those atoms.", "Electrons between the atoms, as in an electride, count as an atom's unless the density has a maximum there.", "The values leave out spin–orbit coupling.", "The remaining notes are on the crystal's structure and ground state.", "r²SCAN puts grey tin, the reference for Sn, about 0.1 eV per atom too far below white tin, the metal (against the real difference in Mehl et al., arXiv:2010.07168). So a metal's formation energy can be about 0.1 eV too high for each Sn atom, as our fit to measured intermetallics also finds, with a wide scatter. That changes its energy above the hull only where elemental Sn is a competing phase."], "caution": "The crystal's structure or ground state is in some doubt; see the notes after the results.", "values": {"mean_charges_e": {"Mg": 1.45, "Sn": -0.48}, "charges_of_unlike_sites_e": {"Sn1": -0.59, "Sn2": -0.43}, "mean_basin_volumes_Å3": {"Mg": 8.6, "Sn": 31.2}}, "structure": {"cell": {"a": 4.555, "c": 9.842}, "sites": [["Mg", "2a", 0, 0, 0], ["Sn", "2b", 0, 0, 0.5], ["Sn", "4d", 0, 0.5, 0.25]], "relaxed_in": "r²SCAN", "starting_structure": "a calculated one from the Materials Project"}, "ground_state": {"method": "r²SCAN", "program": "our DFT code", "energy_above_hull_meV_per_atom": 195, "magnetic_order": "none"}, "notes_on_the_results": {"notes": ["The remaining notes are on the crystal's structure and ground state.", "Another structure of this formula, one from the Materials Project in space group Pm-3m, lies 8 meV per atom below the crystal."]}, "run_times": {"this_property": ["Our DFT code, r²SCAN single point with Bader charges (4 atoms, 2,025 k-points): 18 s on 4 vCPUs (Intel Xeon)."]}}